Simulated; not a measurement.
{"series": "Knocking atoms off Si(100)-(2×1), with one H on each dimer atom, then modified (H replaced by I: 2 in the cell, or 1.7 per nm²), along the normal", "what_changes": "the kicked atoms", "about": "These values are gathered from the members' own records, and the series may have further members that aren't given here. A pair of members is compared in the methods that have both. The methods disagree on it if two put it in opposite orders, each by more than any stated margin, and it's otherwise too close to tell if one is within that margin. Signs are counted likewise. A percentage is null where the mean size is within the margin. Agreement between methods doesn't show that they're right.", "quantities": [{"quantity": "the least kick that takes it off, in eV", "methods_and_checks": ["Molecular dynamics in r²SCAN in VASP, on few k-points, with each threshold found to within 3%. Where surfaces are compared, each has one site, chosen for its few bonds to the host, and beside a foreign atom if any is. It needn't be the easiest site. A group's atoms all get the same velocity, and the threshold for a recoil of just one of them could be quite different. A sample was searched again in other functionals. Three thresholds in r²SCAN were checked against electron-beam damage. A threshold's largest part is the energy to free an atom, which was checked by 24 elements' cohesive energies, without zero-point or spin–orbit terms. In r²SCAN those are a mean of 0.36 eV (6%) off, and the differences between elements 0.51 eV (25%), of which 94% have the right sign. The three thresholds meet the marks that were set beforehand, but those differences miss theirs, of 20%, so a comparison between elemental solids is rough."], "members": [{"member": "I from atom 74, with 1 bond to Si", "r²SCAN": 4.15}, {"member": "SiI from atom 65, with 3 bonds to Si", "note": "Si leaves. A weaker kick tears the group apart, so this doesn't show how strongly its leading atom is held. Its own record lists doubts.", "r²SCAN": 30.4}]}, {"quantity": "the frozen removal energy, in eV", "methods_and_checks": ["In VASP, on few k-points. The energy to take the kicked atoms far away with every atom frozen, theirs and the slab's, as single points on the r²SCAN structure. The slab and the free atoms are each neutral, and each the lowest that a few starting spins led to. The other methods start from r²SCAN's electronic states, and only rVV10 has long-range dispersion. Nothing relaxes, so it's more than a desorption energy. It can't be measured."], "members": [{"member": "I from atom 74, with 1 bond to Si", "r²SCAN": 3.07, "r²SCAN+rVV10": 3.22, "PBEsol": 3.3, "RPBE": 2.79, "HSE06": 3.07}, {"member": "SiI from atom 65, with 3 bonds to Si", "note": "Its own record lists doubts.", "r²SCAN": 6.42, "r²SCAN+rVV10": 6.7, "PBEsol": 6.44, "RPBE": 5.64, "HSE06": 6.5}], "agreement": {"margin": 0.1, "all methods": {"on_each_member's_sign": {"agree": 2, "disagree": 0}, "on_each_pair's_order": {"agree": 1, "disagree": 0}}, "r²SCAN+rVV10 against r²SCAN": {"on_each_member's_sign": {"agree": 2, "disagree": 0}, "on_each_pair's_order": {"agree": 1, "disagree": 0}, "mean_difference": 0.215, "mean_absolute_difference_as_percent_of_the_mean_size": 4.5, "mean_absolute_difference_in_changes_between_members_as_percent_of_their_mean_size": 3.9}, "PBEsol against r²SCAN": {"on_each_member's_sign": {"agree": 2, "disagree": 0}, "on_each_pair's_order": {"agree": 1, "disagree": 0}, "mean_difference": 0.125, "mean_absolute_difference_as_percent_of_the_mean_size": 2.6, "mean_absolute_difference_in_changes_between_members_as_percent_of_their_mean_size": 6.3}, "RPBE against r²SCAN": {"on_each_member's_sign": {"agree": 2, "disagree": 0}, "on_each_pair's_order": {"agree": 1, "disagree": 0}, "mean_difference": -0.53, "mean_absolute_difference_as_percent_of_the_mean_size": 11.2, "mean_absolute_difference_in_changes_between_members_as_percent_of_their_mean_size": 14.9}, "HSE06 against r²SCAN": {"on_each_member's_sign": {"agree": 2, "disagree": 0}, "on_each_pair's_order": {"agree": 1, "disagree": 0}, "mean_difference": 0.04, "mean_absolute_difference_as_percent_of_the_mean_size": 0.8, "mean_absolute_difference_in_changes_between_members_as_percent_of_their_mean_size": 2.4}}}]}